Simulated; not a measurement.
{"formula": "Ac3Bi2Te", "space_group": "Immm", "property": "orbital make-up of the electronic states", "method": {"name": "r²SCAN+rVV10, with Löwdin's projections of the states", "program": "our DFT code", "known_error": "In our tests on 61 crystals, our DFT code and VASP agreed within 0.05 eV on a centre and 1 point on a share nine times in ten, but another choice of orbitals often changes a share by 10 to 60% of itself, and typically moves a centre by 0.1 eV, or by 0.3 for an early metal's d and 0.7 for a metal's p."}, "notes": ["Our DFT code projects the states on free atoms' orbitals, made orthogonal by Löwdin's method, and our own script averages over energy, so counts and shares are approximate.", "A shell's centre is the mean energy of the middle 80% of its filled states, over all its element's atoms, and its marks are the means around their 10% and 90% points. Its count includes its share of the bonds, so a formally empty shell has one too.", "Energies are from the Fermi level, and states are counted down to −12 eV, or −17 for Ac 6d, Bi 6s, Bi 6p, Te 5s and Te 5p. A shell may have gaps between its marks, so its centre is a mean and needn't be a level. Weight in a distant band can pull a mark far out, and the centre too.", "Densities of states are of both spins, and are converged to about 5%, except beside narrow peaks and in dips. Those at the Fermi level are averaged over about 0.1 eV, so beside a steep edge they take in its tail.", "The rest of the states lies in shells that aren't named, such as most elements' outer s, or in no orbital, as between the atoms. Most metals' empty p shells aren't projected on, so their neighbours' counts and shares take in part of that weight.", "The d shell of Ac is wide enough to take in part of the neighbours' states, so its weight in the filled states and at the Fermi level can be too high.", "The f shell of Ac is empty in the free atom, so its count is mixed in from other states, and its weight in the filled states and at the Fermi level depends much on the projection.", "These states are calculated without spin–orbit coupling, which would split Bi 6p and Te 5p."], "values": {"filled_shells": {"Ac 6d": {"electrons_per_atom": 2.0, "centre_eV": null, "lower_mark_eV": null, "upper_mark_eV": -0.8}, "Ac 5f": {"electrons_per_atom": 0.3, "centre_eV": -3.08, "lower_mark_eV": -9.0, "upper_mark_eV": -1.2}, "Bi 6s": {"electrons_per_atom": 1.5, "centre_eV": -10.9, "lower_mark_eV": -11.8, "upper_mark_eV": -10.7}, "Bi 6p": {"electrons_per_atom": 3.7, "centre_eV": -2.45, "lower_mark_eV": -4.6, "upper_mark_eV": -1.7}, "Te 5s": {"electrons_per_atom": 1.6, "centre_eV": -12.17, "lower_mark_eV": -13.0, "upper_mark_eV": -11.9}, "Te 5p": {"electrons_per_atom": 4.4, "centre_eV": -3.98, "lower_mark_eV": -4.6, "upper_mark_eV": -2.9}}, "states_at_the_fermi_level_per_eV_per_atom": 0.33, "mean_states_per_eV_per_atom_in_ranges_from_the_fermi_level": {"−1.5 to 0 eV": 0.13, "−0.3 to 0 eV": 0.28, "0 to 0.3 eV": 0.39, "0 to 1.5 eV": 0.63}, "shares_at_the_fermi_level_percent": {"Ac 6d": 77, "Ac 5f": 10, "Bi 6p": 7, "Te 5p": 2, "the rest": 4}, "states_at_the_fermi_level_per_eV_per_atom_of_its_element": {"Ac 6d": 0.51, "Ac 5f": 0.066, "Bi 6s": 0.002, "Bi 6p": 0.073, "Te 5s": 0.002, "Te 5p": 0.04}}, "structure": {"cell": {"a": 4.819, "b": 6.801, "c": 14.413}, "sites": [["Ac", "2a", 0, 0, 0], ["Ac", "4i", 0, 0, 0.3308], ["Bi", "4j", 0.5, 0, 0.1659], ["Te", "2d", 0.5, 0, 0.5]], "relaxed_in": "r²SCAN+rVV10", "starting_structure": "a calculated one from the Alexandria database"}, "ground_state": {"method": "r²SCAN+rVV10", "program": "our DFT code", "energy_above_hull_meV_per_atom": 0, "magnetic_order": "none"}, "notes_on_the_results": {"notes": ["Part of Ac 6d lies far down, among the s bands, which pull its lower mark down to −9.7 eV, and can pull its centre too, which comes out at −3.16 eV, so neither is given as a value.", "Within 1.5 eV of the Fermi level the density of states, per eV and atom and averaged over about 0.1 eV, is highest (0.93) at the upper end of that range. Unaveraged, it is under 0.002, as in a gap or a very light band, from about −1.19 to −0.99 eV."]}, "run_times": {"this_property": ["Our DFT code, r²SCAN+rVV10 single point with density of states (6 atoms, 8×8×8 k-mesh, 15×15×15 k-mesh for the density of states): 1.8 min on 16 vCPUs (Intel Xeon)."]}}